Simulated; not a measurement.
{"series": "Sn adatoms on metals' fcc (100) faces", "what_changes": "the substrate's metal", "about": "These values are gathered from the members' own records, and the series may have further members that aren't given here. A pair of members is compared in the methods that have both. The methods disagree on it if two put it in opposite orders, each by more than any stated margin, and it's otherwise too close to tell if one is within that margin. Signs are counted likewise. A percentage is null where the mean size is within the margin. Agreement between methods doesn't show that they're right.", "quantities": [{"quantity": "barrier for hopping, in the easiest direction, in eV", "methods_and_checks": ["Plane-wave PAW in the DFT code. Sites and paths were searched on a learned potential that was corrected to each member's first method, and were converged in every semilocal one, while any hybrid's values are single points. A barrier for hopping is the highest saddle on the lowest route that was found from the adatom's lowest site to a copy of it, less that site's energy. On flat faces, mostly of metals, r²SCAN+rVV10's barriers have a median error of 26% against 87 measurements, which misses our mark of 20%."], "members": [{"member": "fcc Co(100)", "RPBE": 0.336, "r²SCAN+rVV10": 0.41}, {"member": "Ni(100)", "RPBE": 0.447, "r²SCAN+rVV10": 0.526}, {"member": "Cu(100)", "r²SCAN+rVV10": 0.499, "PBEsol": 0.495, "RPBE": 0.429}, {"member": "Rh(100)", "note": "Its own record lists a doubt.", "r²SCAN+rVV10": 0.753, "PBEsol": 0.745, "RPBE": 0.625}, {"member": "Pd(100)", "note": "Its own record lists a doubt.", "PBEsol": 0.916, "r²SCAN+rVV10": 0.921, "RPBE": 0.794}, {"member": "Ag(100)", "r²SCAN+rVV10": 0.612, "PBEsol": 0.626, "RPBE": 0.525}, {"member": "Ir(100)", "r²SCAN+rVV10": 0.737, "PBEsol": 0.741, "RPBE": 0.615}, {"member": "Pt(100)", "r²SCAN+rVV10": 0.857, "PBEsol": 0.853, "RPBE": 0.721}, {"member": "Au(100)", "r²SCAN+rVV10": 0.744, "PBEsol": 0.774, "RPBE": 0.636}], "agreement": {"margin": 0.02, "r²SCAN+rVV10 against RPBE": {"on_each_member's_sign": {"agree": 9, "disagree": 0}, "on_each_pair's_order": {"agree": 32, "disagree": 0, "too_close_to_tell": 4}, "mean_difference": 0.103, "mean_absolute_difference_as_percent_of_the_mean_size": 18.2, "mean_absolute_difference_in_changes_between_members_as_percent_of_their_mean_size": 17.5}, "PBEsol against RPBE": {"on_each_member's_sign": {"agree": 7, "disagree": 0}, "on_each_pair's_order": {"agree": 19, "disagree": 0, "too_close_to_tell": 2}, "mean_difference": 0.115, "mean_absolute_difference_as_percent_of_the_mean_size": 18.5, "mean_absolute_difference_in_changes_between_members_as_percent_of_their_mean_size": 18.8}}}, {"quantity": "adsorption energy, in eV", "methods_and_checks": ["Plane-wave PAW in the DFT code. Sites and paths were searched on a learned potential that was corrected to each member's first method, and were converged in every semilocal one, while any hybrid's values are single points. An adsorption energy is from the clean slab and the free atom, and is negative where the atom binds. Against 26 measured adsorption energies of metal atoms, nearly all on metals, r²SCAN+rVV10's median error is 26% (0.53 eV; always guessing the measured median gives 15%), and it binds too strongly in 21. That misses our mark of 10%."], "members": [{"member": "fcc Co(100)", "RPBE": -3.641, "r²SCAN+rVV10": -4.202}, {"member": "Ni(100)", "RPBE": -3.999, "r²SCAN+rVV10": -4.859}, {"member": "Cu(100)", "r²SCAN+rVV10": -4.024, "PBEsol": -4.125, "RPBE": -3.161}, {"member": "Rh(100)", "note": "Its own record lists a doubt.", "r²SCAN+rVV10": -5.581, "PBEsol": -5.622, "RPBE": -4.583}, {"member": "Pd(100)", "note": "Its own record lists a doubt.", "PBEsol": -5.774, "r²SCAN+rVV10": -5.596, "RPBE": -4.646}, {"member": "Ag(100)", "r²SCAN+rVV10": -3.513, "PBEsol": -3.713, "RPBE": -2.76}, {"member": "Ir(100)", "r²SCAN+rVV10": -5.974, "PBEsol": -5.948, "RPBE": -4.937}, {"member": "Pt(100)", "r²SCAN+rVV10": -6.17, "PBEsol": -6.158, "RPBE": -5.1}, {"member": "Au(100)", "r²SCAN+rVV10": -4.368, "PBEsol": -4.545, "RPBE": -3.512}], "agreement": {"margin": 0.02, "all methods": {"on_each_member's_sign": {"agree": 9, "disagree": 0}, "on_each_pair's_order": {"agree": 34, "disagree": 1, "too_close_to_tell": 1}}, "r²SCAN+rVV10 against RPBE": {"on_each_member's_sign": {"agree": 9, "disagree": 0}, "on_each_pair's_order": {"agree": 34, "disagree": 1, "too_close_to_tell": 1}, "mean_difference": -0.883, "mean_absolute_difference_as_percent_of_the_mean_size": 21.9, "mean_absolute_difference_in_changes_between_members_as_percent_of_their_mean_size": 18.2}, "PBEsol against RPBE": {"on_each_member's_sign": {"agree": 7, "disagree": 0}, "on_each_pair's_order": {"agree": 21, "disagree": 0}, "mean_difference": -1.03, "mean_absolute_difference_as_percent_of_the_mean_size": 25.0, "mean_absolute_difference_in_changes_between_members_as_percent_of_their_mean_size": 6.3}}}, {"quantity": "barrier for exchange with a surface atom, in eV", "methods_and_checks": ["Plane-wave PAW in the DFT code. Sites and paths were searched on a learned potential that was corrected to each member's first method, and were converged in every semilocal one, while any hybrid's values are single points. In an exchange the adatom takes a surface atom's place, and that atom becomes the adatom. On flat faces, mostly of metals, r²SCAN+rVV10's barriers have a median error of 26% against 87 measurements, which misses our mark of 20%."], "members": [{"member": "Cu(100)", "r²SCAN+rVV10": 0.868, "PBEsol": 0.858, "RPBE": 0.705}, {"member": "Pd(100)", "note": "Its own record lists a doubt.", "PBEsol": 0.899, "r²SCAN+rVV10": 0.884, "RPBE": 0.713}, {"member": "Ag(100)", "r²SCAN+rVV10": 0.583, "PBEsol": 0.612, "RPBE": 0.419}], "agreement": {"margin": 0.02, "all methods": {"on_each_member's_sign": {"agree": 3, "disagree": 0}, "on_each_pair's_order": {"agree": 2, "disagree": 0, "too_close_to_tell": 1}}, "PBEsol against r²SCAN+rVV10": {"on_each_member's_sign": {"agree": 3, "disagree": 0}, "on_each_pair's_order": {"agree": 2, "disagree": 0, "too_close_to_tell": 1}, "mean_difference": 0.0113, "mean_absolute_difference_as_percent_of_the_mean_size": 2.3, "mean_absolute_difference_in_changes_between_members_as_percent_of_their_mean_size": 13.0}, "RPBE against r²SCAN+rVV10": {"on_each_member's_sign": {"agree": 3, "disagree": 0}, "on_each_pair's_order": {"agree": 2, "disagree": 0, "too_close_to_tell": 1}, "mean_difference": -0.166, "mean_absolute_difference_as_percent_of_the_mean_size": 21.3, "mean_absolute_difference_in_changes_between_members_as_percent_of_their_mean_size": 2.7}}}]}